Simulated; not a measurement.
{"formula": "MnPO4", "space_group": "Pnma", "property": "electric field gradients and quadrupole couplings", "method": {"name": "r²SCAN+U (U = 1.7 eV on Mn)", "program": "dft", "known_error": "In our tests on 74 crystals, none a known magnet or with a U, 83 quadrupole couplings lay typically 10% from the measured ones, but small ones can be far off, and in four salts with nearly degenerate d orbitals Fe's Mössbauer splittings were mostly 1.6 to 3 times too large."}, "notes": ["The gradients are for atoms at rest. Vzz is the tensor's principal value of largest size. A coupling is the size of eQVzz/h, for the isotope's tabulated quadrupole moment Q (Stone, IAEA, INDC(NDS)-0833, 2021). A site's number counts its element's sites in the structure's order.", "The gradients are those of the magnetic state, whose order, uneven filling of the orbitals or slight distortion can give a site a gradient or an asymmetry that the structure's symmetry forbids. Where it makes a site's atoms differ, the largest is given. An NQR line leaves out the hyperfine field of that order, which would split it.", "The remaining notes are on the crystal's structure and ground state.", "In our tests on oxides, the gap in r²SCAN with a U missed measured ones by 0.5 eV on average, and was about as often too wide as too narrow.", "r²SCAN+U can choose the wrong magnetic order, or give one to a crystal that really has none."], "caution": "Some of these results are doubtful; see the notes after them.", "structure": {"cell": {"a": 9.681, "b": 5.941, "c": 4.812}, "sites": [["Mn", "4c", 0.2134, 0.25, 0.0838], ["P", "4c", 0.4023, 0.25, 0.6012], ["O", "4c", 0.0583, 0.25, 0.8505], ["O", "4c", 0.3773, 0.25, 0.2872], ["O", "8d", 0.1673, 0.5476, 0.2477]], "relaxed_in": "r²SCAN+U (U = 1.7 eV on Mn)", "starting_structure": "a calculated one from the Open Quantum Materials Database"}, "values": {"sites": {"Mn": {"Vzz_1e21_V_per_m2": 1.97, "asymmetry": 0.96, "Vzz_axis": "towards a neighbouring O", "isotope": "55Mn", "quadrupole_coupling_size_MHz": 15.7, "highest_NQR_line_MHz": 4.19}, "P": {"Vzz_1e21_V_per_m2": -0.79, "asymmetry": 0.02}, "O1": {"Vzz_1e21_V_per_m2": 10.2, "asymmetry": 0.44, "isotope": "17O", "quadrupole_coupling_size_MHz": 6.33, "highest_NQR_line_MHz": 1.83}, "O2": {"Vzz_1e21_V_per_m2": 9.9, "asymmetry": 0.62, "isotope": "17O", "quadrupole_coupling_size_MHz": 6.13, "highest_NQR_line_MHz": 1.73}, "O3": {"Vzz_1e21_V_per_m2": 8.65, "asymmetry": 0.85, "isotope": "17O", "quadrupole_coupling_size_MHz": 5.36, "highest_NQR_line_MHz": 1.45}}}, "ground_state": {"method": "r²SCAN+U", "program": "dft", "energy_above_hull_meV_per_atom": 16, "magnetic_order": "antiferromagnetic"}, "notes_on_the_results": {"notes": ["By Löwdin's projections, Mn's d orbitals hold 4.95 electrons, and dxy + dx²−y² − (dxz + dyz)/2 − dz² is +0.39, with z along the axis of Vzz. These counts move charge from anions to cations, so they compare only between sites with like neighbours, and to about 0.03 electron. A positive imbalance makes Vzz more positive, but uneven p orbitals, which aren't counted, often outweigh it.", "Where the asymmetry is near 1, Vzz's sign and axis say little.", "The remaining notes are on the crystal's structure and ground state.", "The crystal lies 16 meV per atom above another structure of this formula, one built by analogy with a form of MnAsO₄, in space group P2_1/c.", "The electrons with a U may settle in several states, and this is the lowest that a search found in this cell."]}, "run_times": {"this_property": ["r²SCAN+U single point with electric field gradients (24 atoms, 144 k-points, spin-polarised): 43 s on 16 vCPUs (Intel Xeon).", "r²SCAN+U single point (24 atoms, 144 k-points, spin-polarised): 29 s on 16 vCPUs (AMD EPYC).", "Together these used 19 vCPU-minutes."]}}